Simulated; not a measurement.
{"material": "amorphous Y₂O₃", "defect": "H in place of O", "method": "These results are calculated by density functional theory, in the hybrid HSE06 unless a key names another functional. The film is modelled by 6 periodic cells, with no surface, which were chosen from 12 for a low energy and a wide gap. First the learned potential PET-MAD-S 1.6 quenched them from the melt at about 600 K/ps, with springs to keep hot anions from pairing. r²SCAN then aged each by keeping whichever of over 100 local disturbances lowered it, and r²SCAN+rVV10 relaxed it to zero stress. Plain r²SCAN then relaxed its atoms once more. Each site is a random O atom of a cell. The film only relaxes about the defect, and isn't melted or annealed with it, so an impurity that was there during growth may be bonded otherwise. Our plane-wave PAW DFT code relaxed each charge at fixed volume and spin, first in r²SCAN (500 eV) from distorted starts and from the neighbouring charges' structures, and then in HSE06 (450 eV) from the best of those, at the k-point (¼, ¼, ¼), with Γ too for the band edges. Spin–orbit coupling and zero-point motion are left out. Charged cells have Kumagai and Oba's correction, and vertical levels that of Gake et al., both in our own code, with the film's dielectric constants from perturbation theory in r²SCAN, at Γ in one to three of its cells.", "known_error": "In our tests, mostly on vacancies, H and main-group guests in oxides and nitrides, a site's thermodynamic level in HSE06 moved by 0.05 eV in VASP at the same structures (root mean square), by 0.2 in a cell four times as large, and by 0.2 with 60% more starts, which moved a mean of six sites by 0.1. Most hardly moved, and a few by 1 eV or more. Those starts moved HSE06's vertical levels by 0.4 eV, and formation energies in both HSE06 and r²SCAN by 0.2, apart from two sites in Si₃N₄. Where we compared them, HSE06's gaps of such cells lay from about 1.5 eV under measured ones (SiO₂ and AlN) to about 1 over (Nb₂O₅), so whether a level near an edge is in a real film's gap isn't settled.", "check_against_measurements": "In HSE06, eleven vertical levels in amorphous oxides were 0.9 eV from measured absorption, photoemission and detrapping energies (root mean square), which misses our bar of 0.6, though an absorption also has the attraction that these leave out. The error in a change was 1.2 eV, against 2.1 for predicting none. HSE06's thermodynamic levels in two silicate glasses failed against redox potentials in melts: under 80% of pairs were in order, and changes were worse than predicting none. A melt compensates each charge and these cells don't, and the errors follow the defect's charge, by about 1 eV for each unit.", "definitions": "A level is the Fermi level at which two relaxed charges are equal in energy, whatever barrier lies between them. A vertical level keeps the atoms of its first charge, and has no attraction between electron and hole. Each method's edges are its own highest filled and lowest empty levels of the same cell with nothing added. They can be tail states, and they and the film's own traps can lie on the miscoordinated atoms that a fast quench leaves. U is the level at which a charge gains an electron less that at which it loses one. It is given only at sites where every carrier is on or beside the defect, so its mean needn't be the difference of the mean levels. A carrier counts as spread if under about half of it lies in a sphere of 15 atoms' volume. So small a cell can't hold a shallow, hydrogen-like state. A state with no unpaired electron is spin-restricted. Each method has its own state of each charge, which is the lowest that it found, except that one with a spread carrier has to be 0.7 eV lower to count, and one with a carrier trapped elsewhere 0.5 eV. Charges that weren't tried can be lower, as the film itself can trap further carriers. A bond is any contact within 0.45 Å of the covalent radii's sum that no third atom bridges at over 80°. Formation energies have the Fermi level at the method's own valence edge, and exchange atoms with H₂ molecules and O₂ molecules. They leave out what the glass itself gained, where undoing the defect shows a gain. An atom's spin or share is that in its Voronoi cell.", "charges_tried": ["+1", "0", "−1"], "site": "4 of 6", "place_angstrom": [8.72, 8.84, 0.97], "bonds_of_the_O_that_was_there_in_r2scan": "Y at 2.24, Y at 2.25, Y at 2.31, Y at 2.36 Å", "the_host_cells_atoms_by_number_of_bonds_in_r2scan": {"O": {"3": 7, "4": 48, "5": 8}, "Y": {"5": 6, "6": 29, "7": 7}}, "structure_before_relaxing_made_from_the_r2scan_host": {"lattice_angstrom": [[11.594, -0.158, -0.03], [-0.158, 11.712, -0.091], [-0.03, -0.091, 11.628]], "positions_angstrom": {"O1": [4.39, 6.68, 3.9], "O2": [10.88, 5.79, 2.07], "O3": [1.93, 5.05, 7.48], "O4": [9.68, 0.1, 11.37], "O5": [0.72, 8.98, 9.62], "O6": [5.37, 1.79, 9.56], "O7": [0.29, 10.9, 3.52], "O8": [0.18, 8.76, 1.19], "O9": [7.73, 2.77, 11.01], "O10": [10.01, 2.57, 5.03], "O11": [1.14, 5.57, 4.32], "O12": [6.66, 1.87, 1.87], "O13": [0.48, 2.6, 2.66], "O14": [7.68, 0.02, 6.76], "O15": [8.54, 6.79, 9.41], "O16": [3.58, 3.66, 2.06], "O17": [2.38, 5.71, 10.26], "O18": [1.54, 11.53, 9.18], "O19": [6.56, 8.72, 9.88], "O20": [1.76, 1.7, 5.58], "O21": [1.97, 10.77, 6.44], "O22": [4.76, 10.24, 6.23], "O23": [10.82, 11.15, 5.95], "O24": [6.28, 10.77, 0.53], "O25": [9.21, 3.2, 2.23], "O26": [9.63, 9.56, 9.36], "O27": [0.84, 0.33, 0.73], "O28": [6.23, 0.5, 4.26], "O29": [7.48, 0.05, 9.66], "O30": [5.68, 4.64, 11.5], "O31": [7.42, 6.74, 3.65], "O32": [5.56, 7.8, 0.81], "O33": [5.82, 6.02, 9.13], "O34": [4.19, 10.88, 9.27], "O35": [10.77, 8.25, 3.87], "O36": [3.43, 8.11, 9.63], "O37": [5.31, 9.52, 3.33], "O38": [3.22, 0.29, 3.03], "O39": [2.27, 8.83, 3.68], "O40": [8.28, 9.53, 3.79], "O41": [7.39, 3.72, 4.83], "O42": [11.19, 6.35, 10.61], "O43": [7.76, 6.03, 6.47], "O44": [10.81, 8.04, 6.69], "O45": [4.17, 4.03, 8.59], "O46": [10.67, 3.0, 10.52], "O47": [2.32, 2.97, 11.19], "O48": [10.62, 0.36, 8.65], "O49": [9.75, 0.49, 2.88], "O50": [7.94, 8.93, 6.53], "O51": [10.19, 5.5, 5.2], "O52": [8.29, 3.45, 8.44], "O53": [8.42, 5.64, 0.22], "O54": [2.51, 6.45, 1.53], "O55": [10.79, 5.18, 8.13], "O56": [5.07, 7.06, 6.66], "O57": [4.27, 4.22, 5.29], "O58": [1.73, 2.42, 8.47], "O59": [4.15, 0.89, 0.37], "O60": [2.11, 7.94, 6.68], "O61": [3.02, 9.3, 0.65], "O62": [4.23, 1.31, 7.05], "Y63": [3.68, 6.21, 8.37], "Y64": [5.33, 0.02, 2.38], "Y65": [9.11, 1.6, 9.6], "Y66": [3.55, 0.23, 5.35], "Y67": [3.92, 8.02, 2.21], "Y68": [0.77, 7.26, 2.89], "Y69": [1.0, 4.16, 9.49], "Y70": [9.22, 10.59, 7.34], "Y71": [4.72, 9.48, 10.86], "Y72": [3.13, 3.23, 6.86], "Y73": [3.54, 4.79, 0.21], "Y74": [6.14, 3.82, 9.36], "Y75": [6.92, 7.51, 7.88], "Y76": [3.85, 8.34, 5.41], "Y77": [7.03, 8.42, 2.4], "Y78": [6.1, 5.54, 5.08], "Y79": [0.47, 6.19, 6.41], "Y80": [2.49, 9.68, 8.36], "Y81": [11.37, 10.82, 10.29], "Y82": [10.52, 1.73, 1.11], "Y83": [9.99, 10.01, 2.58], "Y84": [6.73, 6.69, 10.93], "Y85": [9.45, 4.77, 9.9], "Y86": [1.67, 7.62, 11.09], "Y87": [0.85, 0.73, 7.45], "Y88": [3.23, 1.34, 9.87], "Y89": [10.04, 7.06, 0.66], "Y90": [11.47, 1.03, 4.34], "Y91": [8.06, 10.09, 10.83], "Y92": [10.78, 4.19, 3.5], "Y93": [8.01, 1.88, 3.8], "Y94": [0.48, 9.55, 5.36], "Y95": [1.67, 10.49, 1.93], "Y96": [2.44, 1.93, 1.51], "Y97": [6.29, 1.05, 11.37], "Y98": [8.94, 4.13, 6.38], "Y99": [6.71, 10.37, 5.14], "Y100": [7.39, 3.91, 1.21], "Y101": [3.11, 4.91, 3.69], "Y102": [10.52, 7.62, 8.84], "Y103": [9.03, 7.47, 5.1], "Y104": [5.82, 0.15, 8.03], "H105": [8.72, 8.84, 0.97]}}, "gap_in_hse06_ev": 5.15, "gap_in_r2scan_ev": 4.18, "levels": [{"charges": "+1/0", "above_valence_edge_in_hse06_ev": 4.18, "below_conduction_edge_in_hse06_ev": 0.97, "above_valence_edge_in_r2scan_ev": 3.44}, {"charges": "0/−1", "above_valence_edge_in_hse06_ev": 4.18, "below_conduction_edge_in_hse06_ev": 0.97, "above_valence_edge_in_r2scan_ev": 3.48}], "vertical_levels": [{"from_charge": "0", "to_charge": "+1", "above_valence_edge_in_hse06_ev": 2.48, "below_conduction_edge_in_hse06_ev": 2.67}, {"from_charge": "0", "to_charge": "−1", "above_valence_edge_in_hse06_ev": 4.94, "below_conduction_edge_in_hse06_ev": 0.21}, {"from_charge": "−1", "to_charge": "0", "above_valence_edge_in_hse06_ev": 3.39, "below_conduction_edge_in_hse06_ev": 1.76}], "u_by_charge_in_hse06_ev": {"0": 0.0}, "states_in_hse06": [{"charge": "+1", "unpaired_electrons": 0, "lowest_of_the_charges_tried_at_fermi_levels": "below 4.18 eV", "formation_energy_in_hse06_ev": 1.93, "formation_energy_in_r2scan_ev": 2.84, "correction_included_in_hse06_ev": 0.03, "bonds_of_the_added_H": "Y at 2.30, Y at 2.35, Y at 2.36 Å", "other_minima": [{"uncorrected_energy_over_this_in_hse06_ev": 0.19, "unpaired_electrons": 0}], "unpaired_electrons_tried_in_either_method": [0], "starts": {"HSE06": 2, "r²SCAN": 9}, "largest_force_ev_per_angstrom": 0.035, "relaxed_positions_of_atoms_that_moved_over_0.15_angstrom": {"O1": [4.51, 6.75, 3.78], "O3": [2.05, 4.97, 7.47], "O6": [5.25, 2.01, 9.48], "O8": [-0.13, 8.87, 1.29], "O9": [7.89, 2.95, 11.04], "O15": [8.7, 6.69, 10.11], "O17": [2.55, 5.65, 10.14], "O24": [6.24, 10.96, 0.39], "O28": [6.47, 0.37, 4.09], "O29": [7.45, 0.2, 9.64], "O31": [7.35, 6.45, 4.19], "O32": [5.45, 7.94, 0.82], "O40": [8.18, 9.15, 3.72], "O41": [7.37, 3.56, 5.08], "O43": [7.87, 5.94, 6.89], "O44": [10.94, 7.95, 6.79], "O45": [4.9, 4.37, 7.55], "O46": [10.81, 3.01, 10.43], "O53": [7.89, 6.27, 1.2], "O57": [4.17, 4.1, 4.97], "O58": [1.98, 2.38, 8.44], "O60": [2.3, 7.83, 6.76], "O61": [2.9, 9.36, 0.59], "O62": [4.38, 1.31, 6.76], "Y63": [3.72, 6.29, 8.22], "Y67": [3.82, 8.17, 2.2], "Y69": [1.15, 4.08, 9.46], "Y72": [3.27, 3.2, 6.7], "Y74": [6.25, 3.95, 9.14], "Y77": [6.86, 7.77, 2.69], "Y78": [5.98, 5.25, 5.49], "Y83": [9.93, 9.91, 2.71], "Y84": [6.62, 6.74, 11.06], "Y85": [9.63, 4.7, 9.78], "Y89": [9.91, 7.08, 0.57], "Y91": [7.97, 10.24, 10.78], "Y97": [6.25, 1.29, 11.31], "Y101": [3.11, 5.09, 3.53], "Y103": [9.04, 7.35, 5.27]}}, {"charge": "0", "unpaired_electrons": 1, "carriers": "on or beside the defect", "lowest_of_the_charges_tried_at_fermi_levels": "above 4.18 eV and below 4.18 eV", "formation_energy_in_hse06_ev": 6.11, "formation_energy_in_r2scan_ev": 6.27, "bonds_of_the_added_H": "Y at 2.20, Y at 2.21, Y at 2.25, Y at 2.32 Å", "atoms_with_most_spin": [{"atom": "Y83", "spin": 0.25, "from_the_added_atom_angstrom": 3.6, "bonds": "O at 2.13, O at 2.19, O at 2.21, O at 2.27, O at 2.62 Å"}, {"atom": "H105", "spin": 0.22}], "unpaired_electrons_tried_in_either_method": [1], "starts": {"HSE06": 1, "r²SCAN": 15}, "largest_force_ev_per_angstrom": 0.037, "relaxed_positions_of_atoms_that_moved_over_0.15_angstrom": {"O2": [10.78, 5.89, 2.14], "O28": [6.42, 0.45, 4.16], "O55": [10.91, 5.26, 8.21], "O62": [4.35, 1.32, 6.91], "Y83": [10.1, 10.06, 2.72], "H105": [8.09, 8.22, 0.41]}}, {"charge": "−1", "unpaired_electrons": 0, "carriers": "on or beside the defect", "lowest_of_the_charges_tried_at_fermi_levels": "above 4.18 eV", "formation_energy_in_hse06_ev": 10.29, "formation_energy_in_r2scan_ev": 9.76, "correction_included_in_hse06_ev": 0.14, "bonds_of_the_added_H": "Y at 2.13, Y at 2.18, Y at 2.19, Y at 2.29 Å", "other_minima": [{"uncorrected_energy_over_this_in_hse06_ev": 0.39, "unpaired_electrons": 2, "carriers": "some trapped elsewhere in the film"}], "unpaired_electrons_tried_in_either_method": [0, 2], "starts": {"HSE06": 2, "r²SCAN": 22}, "largest_force_ev_per_angstrom": 0.007, "relaxed_positions_of_atoms_that_moved_over_0.15_angstrom": {"O2": [10.77, 5.9, 2.14], "O7": [0.4, 10.96, 3.6], "O28": [6.4, 0.46, 4.16], "O62": [4.34, 1.32, 6.9], "Y77": [7.09, 8.48, 2.27], "Y83": [10.03, 10.08, 2.75], "H105": [8.02, 8.14, 0.32]}}]}